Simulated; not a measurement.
{"material": "amorphous Sn₀.₈Ta₀.₂O₂.₁ on GaN", "family": "amorphous insulators on GaN and silicon carbide", "design": {"channel": "GaN", "host": "Sn", "guest": "Ta", "share": 0.2, "nitrogen": 0}, "what": "one periodic stack of amorphous Sn₀.₈Ta₀.₂O₂.₁ and GaN(0001), with two interfaces", "formula": "Ga120Sn32Ta8H18N120O93", "method": "Quenched from the melt with the learned potential PET-MAD, and partly relaxed in r²SCAN with the channel's inner planes held. The barriers use this stack's line-up, HSE06 edges for the channel, and dielectric-dependent PBE0 edges for the vibrating glass. The channel is two mirrored halves, whose backs are capped with hydrogen and face each other across a gap.", "check_against_measurements": {"summary": "Barriers for holes were compared with 18 photoemission values from three groups, mostly of simple oxides on GaN. A change of insulator within one group's values was 0.63 eV off, against 1.03 eV for predicting no change, but among the metal oxides alone it was hardly better than predicting no change. Barriers for electrons failed the same check (1.6 eV off, no better than no change), and oxynitrides, the interface's own dipole and the other properties are unchecked.", "properties": {"barrier for holes": {"bar": "missed, with an error in a change of 0.63 eV, where 0.5 was allowed and predicting no change gives 1.03", "least_change_taken_as_resolved": "0.65 eV"}}, "failed": {"barrier for electrons": "an error in a change of 1.63 eV, against a bar of 0.50 and 1.60 for predicting no change"}}, "known_limit": "Against 12 measured cases on GaN and SiC, ten of this method's conduction edges were within about 0.8 eV, as often high as low. MgO's was about 3 eV too low, and that of an oxide of Al and Ti 1.5 eV too high. So a change in the barrier for electrons between insulators was no better than predicting none.", "caveats": ["By our own rule, a cell is partly crystallised if its cations' strongest Bragg peak is over half a perfect crystal's. Glassy ones have 0.15 to 0.4 of it, and some lie between.", "The hybrid's gaps of these glasses can miss those of real films by about 2 eV either way. Silica's is 9.9 eV against a measured 8.9 (Afanas'ev and Stesmans, 2000), and MgO's barriers on GaN are 2.3 eV for holes and 0.1 for electrons, against a measured 1.2 and 2.8 (Supardan and colleagues, 2019)."], "quench_ps": 13.8, "partly_crystallised": false, "strongest_bragg_peak_of_the_cations": 0.239, "barriers_ev": {"electrons": -0.962, "holes": 1.61}, "r2scan_gap_at_one_k_point_ev": 1.443, "largest_force_left_ev_angstrom": 0.13, "structure_from_learned_potential": {"lattice_angstrom": [[9.567, 5.524, 0.0], [-9.567, 5.524, 0.0], [0.0, 0.0, 48.357]], "sites_fractional": [["Ga", 0.997, 0.5003, 0.5788], ["Ga", 0.1627, 0.8331, 0.5799], ["Ga", 0.9975, 0.9991, 0.5809], ["Ga", 0.1612, 0.3322, 0.5804], ["Ga", 0.3306, 0.6667, 0.5797], ["Ga", 0.3288, 0.1676, 0.5788], ["Ga", 0.5014, 0.5019, 0.579], ["Ga", 0.6638, 0.8309, 0.5798], ["Ga", 0.496, 0.9972, 0.5796], ["Ga", 0.6617, 0.3287, 0.5798], ["Ga", 0.832, 0.6668, 0.5805], ["Ga", 0.8303, 0.1667, 0.5807], ["N", 0.1642, 0.666, 0.5661], ["N", 0.3313, 0.0014, 0.5669], ["N", 0.1624, 0.1673, 0.5662], ["N", 0.3306, 0.4984, 0.5676], ["N", 0.4977, 0.8313, 0.5663], ["N", 0.498, 0.333, 0.5662], ["N", 0.6663, 0.6676, 0.5659], ["N", 0.8294, 1.0, 0.5676], ["N", 0.6637, 0.164, 0.5665], ["N", 0.8283, 0.4964, 0.567], ["N", 0.9972, 0.8338, 0.5664], ["N", 0.9959, 0.3324, 0.5666], ["Ga", 0.1666, 0.6669, 0.5264], ["Ga", 0.3332, 0.0001, 0.5267], ["Ga", 0.1657, 0.1665, 0.5265], ["Ga", 0.3328, 0.4996, 0.5269], ["Ga", 0.5, 0.8331, 0.5265], ["Ga", 0.5, 0.3333, 0.5263], ["Ga", 0.6671, 0.6671, 0.5263], ["Ga", 0.833, 0.0001, 0.5271], ["Ga", 0.6666, 0.1664, 0.5266], ["Ga", 0.8324, 0.4997, 0.5267], ["Ga", 0.9996, 0.8336, 0.5268], ["Ga", 0.9994, 0.3329, 0.5266], ["N", 0.0, 0.5, 0.5133], ["N", 0.1667, 0.8333, 0.5133], ["N", 0.0, 0.0, 0.5133], ["N", 0.1667, 0.3333, 0.5133], ["N", 0.3333, 0.6667, 0.5133], ["N", 0.3333, 0.1667, 0.5133], ["N", 0.5, 0.5, 0.5133], ["N", 0.6667, 0.8333, 0.5133], ["N", 0.5, 0.0, 0.5133], ["N", 0.6667, 0.3333, 0.5133], ["N", 0.8333, 0.6667, 0.5133], ["N", 0.8333, 0.1667, 0.5133], ["Ga", 0.0, 0.5, 0.4728], ["Ga", 0.1667, 0.8333, 0.4728], ["Ga", 0.0, 0.0, 0.4728], ["Ga", 0.1667, 0.3333, 0.4728], ["Ga", 0.3333, 0.6667, 0.4728], ["Ga", 0.3333, 0.1667, 0.4728], ["Ga", 0.5, 0.5, 0.4728], ["Ga", 0.6667, 0.8333, 0.4728], ["Ga", 0.5, 0.0, 0.4728], ["Ga", 0.6667, 0.3333, 0.4728], ["Ga", 0.8333, 0.6667, 0.4728], ["Ga", 0.8333, 0.1667, 0.4728], ["N", 0.1667, 0.6667, 0.4596], ["N", 0.3333, 1.0, 0.4596], ["N", 0.1667, 0.1667, 0.4596], ["N", 0.3333, 0.5, 0.4596], ["N", 0.5, 0.8333, 0.4596], ["N", 0.5, 0.3333, 0.4596], ["N", 0.6667, 0.6667, 0.4596], ["N", 0.8333, 1.0, 0.4596], ["N", 0.6667, 0.1667, 0.4596], ["N", 0.8333, 0.5, 0.4596], ["N", 0.0, 0.8333, 0.4596], ["N", 1.0, 0.3333, 0.4596], ["Ga", 0.1667, 0.6667, 0.4191], ["Ga", 0.3333, 1.0, 0.4191], ["Ga", 0.1667, 0.1667, 0.4191], ["Ga", 0.3333, 0.5, 0.4191], ["Ga", 0.5, 0.8333, 0.4191], ["Ga", 0.5, 0.3333, 0.4191], ["Ga", 0.6667, 0.6667, 0.4191], ["Ga", 0.8333, 1.0, 0.4191], ["Ga", 0.6667, 0.1667, 0.4191], ["Ga", 0.8333, 0.5, 0.4191], ["Ga", 0.0, 0.8333, 0.4191], ["Ga", 1.0, 0.3333, 0.4191], ["N", 0.0, 0.5, 0.4059], ["N", 0.1667, 0.8333, 0.4059], ["N", 0.0, 0.0, 0.4059], ["N", 0.1667, 0.3333, 0.4059], ["N", 0.3333, 0.6667, 0.4059], ["N", 0.3333, 0.1667, 0.4059], ["N", 0.5, 0.5, 0.4059], ["N", 0.6667, 0.8333, 0.4059], ["N", 0.5, 0.0, 0.4059], ["N", 0.6667, 0.3333, 0.4059], ["N", 0.8333, 0.6667, 0.4059], ["N", 0.8333, 0.1667, 0.4059], ["Ga", 0.0, 0.5, 0.3654], ["Ga", 0.1667, 0.8333, 0.3654], ["Ga", 0.0, 0.0, 0.3654], ["Ga", 0.1667, 0.3333, 0.3654], ["Ga", 0.3333, 0.6667, 0.3654], ["Ga", 0.3333, 0.1667, 0.3654], ["Ga", 0.5, 0.5, 0.3654], ["Ga", 0.6667, 0.8333, 0.3654], ["Ga", 0.5, 0.0, 0.3654], ["Ga", 0.6667, 0.3333, 0.3654], ["Ga", 0.8333, 0.6667, 0.3654], ["Ga", 0.8333, 0.1667, 0.3654], ["N", 0.1667, 0.6667, 0.3521], ["N", 0.3333, 1.0, 0.3521], ["N", 0.1667, 0.1667, 0.3521], ["N", 0.3333, 0.5, 0.3521], ["N", 0.5, 0.8333, 0.3521], ["N", 0.5, 0.3333, 0.3521], ["N", 0.6667, 0.6667, 0.3521], ["N", 0.8333, 1.0, 0.3521], ["N", 0.6667, 0.1667, 0.3521], ["N", 0.8333, 0.5, 0.3521], ["N", 0.0, 0.8333, 0.3521], ["N", 1.0, 0.3333, 0.3521], ["H", 0.3333, 1.0, 0.3311], ["H", 0.1667, 0.1667, 0.3311], ["H", 0.3333, 0.5, 0.3311], ["H", 0.5, 0.8333, 0.3311], ["H", 0.6667, 0.6667, 0.3311], ["H", 0.6667, 0.1667, 0.3311], ["H", 0.8333, 0.5, 0.3311], ["H", 0.0, 0.8333, 0.3311], ["H", 1.0, 0.3333, 0.3311], ["Ga", 0.0025, 0.4996, 0.0003], ["Ga", 0.1659, 0.8293, 0.0015], ["Ga", 0.0031, 0.9987, 0.9978], ["Ga", 0.1693, 0.3349, 0.9985], ["Ga", 0.3371, 0.6674, 0.9991], ["Ga", 0.3359, 0.1665, 0.0008], ["Ga", 0.5013, 0.4973, 0.9987], ["Ga", 0.6694, 0.8338, 0.9996], ["Ga", 0.5022, 0.9959, 0.9981], ["Ga", 0.6677, 0.3312, 0.0009], ["Ga", 0.8332, 0.6649, 0.9991], ["Ga", 0.8375, 0.1652, 0.9991], ["N", 0.1688, 0.6643, 0.0134], ["N", 0.336, 0.9978, 0.0128], ["N", 0.1688, 0.1672, 0.0127], ["N", 0.3358, 0.5013, 0.0127], ["N", 0.5011, 0.8328, 0.0134], ["N", 0.5022, 0.3314, 0.0138], ["N", 0.6666, 0.665, 0.0129], ["N", 0.8394, 0.0011, 0.0128], ["N", 0.6679, 0.1632, 0.0125], ["N", 0.8348, 0.4975, 0.0133], ["N", 0.0, 0.832, 0.0133], ["N", 0.0011, 0.333, 0.0132], ["Ga", 0.1673, 0.666, 0.0536], ["Ga", 0.3345, 1.0, 0.0533], ["Ga", 0.1664, 0.1667, 0.0529], ["Ga", 0.3337, 0.5002, 0.0528], ["Ga", 0.5001, 0.8334, 0.0532], ["Ga", 0.5003, 0.3336, 0.0537], ["Ga", 0.6664, 0.6663, 0.0529], ["Ga", 0.8346, 0.0003, 0.0529], ["Ga", 0.6668, 0.1657, 0.053], ["Ga", 0.8338, 0.5, 0.0534], ["Ga", 0.9994, 0.8335, 0.0533], ["Ga", 0.0002, 0.3331, 0.0532], ["N", 0.0, 0.5, 0.0669], ["N", 0.1667, 0.8333, 0.0669], ["N", 0.0, 0.0, 0.0669], ["N", 0.1667, 0.3333, 0.0669], ["N", 0.3333, 0.6667, 0.0669], ["N", 0.3333, 0.1667, 0.0669], ["N", 0.5, 0.5, 0.0669], ["N", 0.6667, 0.8333, 0.0669], ["N", 0.5, 0.0, 0.0669], ["N", 0.6667, 0.3333, 0.0669], ["N", 0.8333, 0.6667, 0.0669], ["N", 0.8333, 0.1667, 0.0669], ["Ga", 0.0, 0.5, 0.1074], ["Ga", 0.1667, 0.8333, 0.1074], ["Ga", 0.0, 0.0, 0.1074], ["Ga", 0.1667, 0.3333, 0.1074], ["Ga", 0.3333, 0.6667, 0.1074], ["Ga", 0.3333, 0.1667, 0.1074], ["Ga", 0.5, 0.5, 0.1074], ["Ga", 0.6667, 0.8333, 0.1074], ["Ga", 0.5, 0.0, 0.1074], ["Ga", 0.6667, 0.3333, 0.1074], ["Ga", 0.8333, 0.6667, 0.1074], ["Ga", 0.8333, 0.1667, 0.1074], ["N", 0.1667, 0.6667, 0.1207], ["N", 0.3333, 1.0, 0.1207], ["N", 0.1667, 0.1667, 0.1207], ["N", 0.3333, 0.5, 0.1207], ["N", 0.5, 0.8333, 0.1207], ["N", 0.5, 0.3333, 0.1207], ["N", 0.6667, 0.6667, 0.1207], ["N", 0.8333, 1.0, 0.1207], ["N", 0.6667, 0.1667, 0.1207], ["N", 0.8333, 0.5, 0.1207], ["N", 0.0, 0.8333, 0.1207], ["N", 1.0, 0.3333, 0.1207], ["Ga", 0.1667, 0.6667, 0.1611], ["Ga", 0.3333, 1.0, 0.1611], ["Ga", 0.1667, 0.1667, 0.1611], ["Ga", 0.3333, 0.5, 0.1611], ["Ga", 0.5, 0.8333, 0.1611], ["Ga", 0.5, 0.3333, 0.1611], ["Ga", 0.6667, 0.6667, 0.1611], ["Ga", 0.8333, 1.0, 0.1611], ["Ga", 0.6667, 0.1667, 0.1611], ["Ga", 0.8333, 0.5, 0.1611], ["Ga", 0.0, 0.8333, 0.1611], ["Ga", 1.0, 0.3333, 0.1611], ["N", 0.0, 0.5, 0.1744], ["N", 0.1667, 0.8333, 0.1744], ["N", 0.0, 0.0, 0.1744], ["N", 0.1667, 0.3333, 0.1744], ["N", 0.3333, 0.6667, 0.1744], ["N", 0.3333, 0.1667, 0.1744], ["N", 0.5, 0.5, 0.1744], ["N", 0.6667, 0.8333, 0.1744], ["N", 0.5, 0.0, 0.1744], ["N", 0.6667, 0.3333, 0.1744], ["N", 0.8333, 0.6667, 0.1744], ["N", 0.8333, 0.1667, 0.1744], ["Ga", 0.0, 0.5, 0.2148], ["Ga", 0.1667, 0.8333, 0.2148], ["Ga", 0.0, 0.0, 0.2148], ["Ga", 0.1667, 0.3333, 0.2148], ["Ga", 0.3333, 0.6667, 0.2148], ["Ga", 0.3333, 0.1667, 0.2148], ["Ga", 0.5, 0.5, 0.2148], ["Ga", 0.6667, 0.8333, 0.2148], ["Ga", 0.5, 0.0, 0.2148], ["Ga", 0.6667, 0.3333, 0.2148], ["Ga", 0.8333, 0.6667, 0.2148], ["Ga", 0.8333, 0.1667, 0.2148], ["N", 0.1667, 0.6667, 0.2281], ["N", 0.3333, 1.0, 0.2281], ["N", 0.1667, 0.1667, 0.2281], ["N", 0.3333, 0.5, 0.2281], ["N", 0.5, 0.8333, 0.2281], ["N", 0.5, 0.3333, 0.2281], ["N", 0.6667, 0.6667, 0.2281], ["N", 0.8333, 1.0, 0.2281], ["N", 0.6667, 0.1667, 0.2281], ["N", 0.8333, 0.5, 0.2281], ["N", 0.0, 0.8333, 0.2281], ["N", 1.0, 0.3333, 0.2281], ["H", 0.3333, 1.0, 0.2492], ["H", 0.1667, 0.1667, 0.2492], ["H", 0.3333, 0.5, 0.2492], ["H", 0.5, 0.8333, 0.2492], ["H", 0.6667, 0.6667, 0.2492], ["H", 0.6667, 0.1667, 0.2492], ["H", 0.8333, 0.5, 0.2492], ["H", 0.0, 0.8333, 0.2492], ["H", 1.0, 0.3333, 0.2492], ["O", 0.3188, 0.2003, 0.6163], ["O", 0.269, 0.2049, 0.8077], ["O", 0.6173, 0.2842, 0.6175], ["Sn", 0.926, 0.7216, 0.6938], ["O", 0.7985, 0.5337, 0.7782], ["O", 0.2682, 0.4986, 0.7054], ["O", 0.951, 0.9926, 0.8122], ["O", 0.5218, 0.6069, 0.7283], ["Sn", 0.6733, 0.0423, 0.8696], ["O", 0.7897, 0.3078, 0.6666], ["O", 0.9575, 0.4747, 0.8191], ["O", 0.5417, 0.4832, 0.8533], ["Sn", 0.968, 0.6494, 0.8021], ["O", 0.9951, 0.6516, 0.9157], ["Ta", 0.6558, 0.3567, 0.7719], ["O", 0.6933, 0.7841, 0.8232], ["O", 0.6292, 0.9836, 0.6638], ["O", 0.83, 0.6501, 0.9622], ["O", 0.5096, 0.3807, 0.7593], ["O", 0.065, 0.2413, 0.9083], ["O", 0.7792, 0.2462, 0.8607], ["O", 0.4881, 0.6704, 0.8726], ["O", 0.5295, 0.5064, 0.6166], ["O", 0.3082, 0.9214, 0.7662], ["O", 0.1374, 0.6581, 0.8627], ["Sn", 0.2779, 0.6116, 0.8797], ["O", 0.146, 0.6768, 0.7327], ["Sn", 0.9866, 0.6971, 0.8759], ["O", 0.4804, 0.4677, 0.9621], ["O", 0.1348, 0.0903, 0.7603], ["O", 0.1614, 0.3446, 0.9615], ["Sn", 0.8242, 0.2594, 0.8215], ["O", 0.663, 0.3269, 0.9614], ["O", 0.2486, 0.1342, 0.9106], ["O", 0.5208, 0.1887, 0.9163], ["O", 0.526, 0.6644, 0.6644], ["O", 0.6252, 0.9818, 0.7668], ["O", 0.9003, 0.1166, 0.771], ["Sn", 0.2282, 0.6635, 0.6971], ["Sn", 0.5328, 0.823, 0.9371], ["O", 0.129, 0.3208, 0.6184], ["Sn", 0.5968, 0.8252, 0.7381], ["O", 0.3421, 0.1547, 0.9622], ["O", 0.8446, 0.192, 0.9608], ["Sn", 0.173, 0.9937, 0.9423], ["O", 0.236, 0.4185, 0.8658], ["O", 0.8212, 0.1982, 0.6187], ["O", 0.1943, 0.0621, 0.667], ["Ta", 0.5993, 0.5773, 0.8938], ["O", 0.3709, 0.7674, 0.9091], ["Sn", 0.4214, 0.5011, 0.7655], ["O", 0.1536, 0.5228, 0.9145], ["O", 0.8221, 0.5368, 0.7107], ["Sn", 0.4728, 0.3251, 0.9377], ["O", 0.9956, 0.0156, 0.6178], ["Sn", 0.1927, 0.7015, 0.9355], ["O", 0.4712, 0.491, 0.8042], ["O", 0.583, 0.2918, 0.8078], ["Ta", 0.2074, 0.2593, 0.8866], ["Sn", 0.1575, 0.6849, 0.6387], ["O", 0.0328, 0.8064, 0.7764], ["O", 0.1494, 0.6405, 0.7871], ["Sn", 0.6408, 0.142, 0.6435], ["O", 0.6311, 0.4878, 0.6654], ["Sn", 0.8327, 0.5082, 0.9396], ["O", 0.2956, 0.0253, 0.7198], ["Sn", 0.1422, 0.1637, 0.6396], ["O", 0.3309, 0.7824, 0.6651], ["Sn", 0.6785, 0.3598, 0.6953], ["O", 0.1662, 0.827, 0.963], ["O", 0.8411, 0.3424, 0.9205], ["Sn", 0.9782, 0.3456, 0.6424], ["Sn", 0.4904, 0.3359, 0.6385], ["O", 0.0863, 0.7182, 0.6766], ["Sn", 0.4588, 0.5042, 0.6914], ["O", 0.651, 0.013, 0.9114], ["O", 0.4194, 0.6866, 0.7713], ["O", 0.4051, 0.7879, 0.7238], ["O", 0.5218, 0.9986, 0.9593], ["O", 0.3457, 0.7029, 0.961], ["O", 0.6453, 0.8023, 0.6179], ["Sn", 0.0199, 0.3456, 0.938], ["O", 0.5085, 0.9837, 0.6172], ["O", 0.324, 0.6282, 0.8297], ["Ta", 0.9413, 0.944, 0.8526], ["O", 0.7835, 0.6653, 0.8794], ["O", 0.211, 0.3989, 0.7762], ["Sn", 0.5103, 0.6322, 0.8336], ["O", 0.5048, 0.197, 0.669], ["O", 0.6798, 0.8626, 0.9632], ["O", 0.0415, 0.898, 0.8778], ["O", 0.4894, 0.3463, 0.7069], ["O", 0.0128, 0.5151, 0.9608], ["O", 0.0195, 0.9969, 0.9601], ["Ta", 0.3215, 0.161, 0.695], ["Sn", 0.4993, 0.8163, 0.6425], ["Ta", 0.1431, 0.9375, 0.7501], ["O", 0.0811, 0.1286, 0.8584], ["O", 0.7987, 0.957, 0.8694], ["O", 0.3281, 0.6813, 0.6176], ["O", 0.6581, 0.4702, 0.9168], ["Sn", 0.6964, 0.6745, 0.6412], ["O", 0.8311, 0.6602, 0.6174], ["Sn", 0.4373, 0.3105, 0.8295], ["O", 0.9545, 0.7444, 0.8352], ["Ta", 0.7795, 0.1527, 0.7465], ["O", 0.4761, 0.9988, 0.8636], ["O", 0.7223, 0.8015, 0.7634], ["Ta", 0.2918, 0.7517, 0.7596], ["Sn", 0.7517, 0.9337, 0.7946], ["O", 0.0094, 0.5083, 0.6172], ["O", 0.3395, 0.3375, 0.6639], ["O", 0.6768, 0.2654, 0.7345], ["O", 0.4049, 0.3995, 0.904], ["Sn", 0.0975, 0.3064, 0.7035], ["O", 0.7253, 0.0122, 0.7193], ["O", 0.1634, 0.8334, 0.6168], ["Sn", 0.3755, 0.0601, 0.8893], ["O", 0.9435, 0.2852, 0.7256], ["O", 0.0241, 0.2849, 0.8167], ["O", 0.0238, 0.2186, 0.6668], ["Sn", 0.0934, 0.1784, 0.7924], ["O", 0.7149, 0.0483, 0.8233], ["O", 0.2373, 0.9005, 0.9134], ["Sn", 0.673, 0.1661, 0.9386], ["O", 0.7725, 0.264, 0.781], ["O", 0.2134, 0.2262, 0.713], ["O", 0.0131, 0.8669, 0.7214], ["O", 0.1163, 0.5099, 0.6655], ["O", 0.5994, 0.7003, 0.9185], ["O", 0.8248, 0.7855, 0.6715], ["Sn", 0.1536, 0.49, 0.8109], ["O", 0.3533, 0.1914, 0.863]]}, "structure_after_r2scan": {"lattice_angstrom": [[9.567, 5.524, 0.0], [-9.567, 5.524, 0.0], [0.0, 0.0, 48.357]], "sites_fractional": [["Ga", 0.9996, 0.4998, 0.5808], ["Ga", 0.164, 0.8348, 0.5799], ["Ga", 0.9975, 0.9977, 0.5809], ["Ga", 0.1624, 0.3306, 0.5813], ["Ga", 0.3323, 0.6664, 0.5797], ["Ga", 0.3294, 0.1667, 0.5789], ["Ga", 0.5024, 0.5011, 0.5796], ["Ga", 0.6652, 0.8303, 0.5799], ["Ga", 0.4972, 0.9959, 0.5797], ["Ga", 0.6622, 0.3278, 0.5801], ["Ga", 0.8334, 0.6655, 0.5807], ["Ga", 0.831, 0.1665, 0.5807], ["N", 0.1644, 0.6657, 0.5671], ["N", 0.3329, 0.0011, 0.5671], ["N", 0.163, 0.1665, 0.5667], ["N", 0.3313, 0.4975, 0.5682], ["N", 0.4991, 0.8306, 0.5665], ["N", 0.4989, 0.3325, 0.5666], ["N", 0.6675, 0.6666, 0.5663], ["N", 0.8303, 0.9999, 0.5678], ["N", 0.6644, 0.1635, 0.5668], ["N", 0.8313, 0.4952, 0.568], ["N", 0.9977, 0.8325, 0.5666], ["N", 0.998, 0.3332, 0.5676], ["Ga", 0.1661, 0.6666, 0.5266], ["Ga", 0.3334, 0.0002, 0.5266], ["Ga", 0.1658, 0.1666, 0.5266], ["Ga", 0.3328, 0.4993, 0.527], ["Ga", 0.5003, 0.8331, 0.5264], ["Ga", 0.5001, 0.3333, 0.5264], ["Ga", 0.6673, 0.667, 0.5264], ["Ga", 0.8331, 0.0001, 0.527], ["Ga", 0.6666, 0.1663, 0.5266], ["Ga", 0.8332, 0.4995, 0.527], ["Ga", 0.9995, 0.8334, 0.5266], ["Ga", 0.9998, 0.3335, 0.5269], ["N", 0.0, 0.5, 0.5133], ["N", 0.1667, 0.8333, 0.5133], ["N", 0.0, 0.0, 0.5133], ["N", 0.1667, 0.3333, 0.5133], ["N", 0.3333, 0.6667, 0.5133], ["N", 0.3333, 0.1667, 0.5133], ["N", 0.5, 0.5, 0.5133], ["N", 0.6667, 0.8333, 0.5133], ["N", 0.5, 0.0, 0.5133], ["N", 0.6667, 0.3333, 0.5133], ["N", 0.8333, 0.6667, 0.5133], ["N", 0.8333, 0.1667, 0.5133], ["Ga", 0.0, 0.5, 0.4728], ["Ga", 0.1667, 0.8333, 0.4728], ["Ga", 0.0, 0.0, 0.4728], ["Ga", 0.1667, 0.3333, 0.4728], ["Ga", 0.3333, 0.6667, 0.4728], ["Ga", 0.3333, 0.1667, 0.4728], ["Ga", 0.5, 0.5, 0.4728], ["Ga", 0.6667, 0.8333, 0.4728], ["Ga", 0.5, 0.0, 0.4728], ["Ga", 0.6667, 0.3333, 0.4728], ["Ga", 0.8333, 0.6667, 0.4728], ["Ga", 0.8333, 0.1667, 0.4728], ["N", 0.1667, 0.6667, 0.4596], ["N", 0.3333, 1.0, 0.4596], ["N", 0.1667, 0.1667, 0.4596], ["N", 0.3333, 0.5, 0.4596], ["N", 0.5, 0.8333, 0.4596], ["N", 0.5, 0.3333, 0.4596], ["N", 0.6667, 0.6667, 0.4596], ["N", 0.8333, 1.0, 0.4596], ["N", 0.6667, 0.1667, 0.4596], ["N", 0.8333, 0.5, 0.4596], ["N", 0.0, 0.8333, 0.4596], ["N", 1.0, 0.3333, 0.4596], ["Ga", 0.1667, 0.6667, 0.4191], ["Ga", 0.3333, 1.0, 0.4191], ["Ga", 0.1667, 0.1667, 0.4191], ["Ga", 0.3333, 0.5, 0.4191], ["Ga", 0.5, 0.8333, 0.4191], ["Ga", 0.5, 0.3333, 0.4191], ["Ga", 0.6667, 0.6667, 0.4191], ["Ga", 0.8333, 1.0, 0.4191], ["Ga", 0.6667, 0.1667, 0.4191], ["Ga", 0.8333, 0.5, 0.4191], ["Ga", 0.0, 0.8333, 0.4191], ["Ga", 1.0, 0.3333, 0.4191], ["N", 0.0, 0.5, 0.4059], ["N", 0.1667, 0.8333, 0.4059], ["N", 0.0, 0.0, 0.4059], ["N", 0.1667, 0.3333, 0.4059], ["N", 0.3333, 0.6667, 0.4059], ["N", 0.3333, 0.1667, 0.4059], ["N", 0.5, 0.5, 0.4059], ["N", 0.6667, 0.8333, 0.4059], ["N", 0.5, 0.0, 0.4059], ["N", 0.6667, 0.3333, 0.4059], ["N", 0.8333, 0.6667, 0.4059], ["N", 0.8333, 0.1667, 0.4059], ["Ga", 0.0, 0.5, 0.3654], ["Ga", 0.1667, 0.8333, 0.3654], ["Ga", 0.0, 0.0, 0.3654], ["Ga", 0.1667, 0.3333, 0.3654], ["Ga", 0.3333, 0.6667, 0.3654], ["Ga", 0.3333, 0.1667, 0.3654], ["Ga", 0.5, 0.5, 0.3654], ["Ga", 0.6667, 0.8333, 0.3654], ["Ga", 0.5, 0.0, 0.3654], ["Ga", 0.6667, 0.3333, 0.3654], ["Ga", 0.8333, 0.6667, 0.3654], ["Ga", 0.8333, 0.1667, 0.3654], ["N", 0.1667, 0.6667, 0.3521], ["N", 0.3333, 1.0, 0.3521], ["N", 0.1667, 0.1667, 0.3521], ["N", 0.3333, 0.5, 0.3521], ["N", 0.5, 0.8333, 0.3521], ["N", 0.5, 0.3333, 0.3521], ["N", 0.6667, 0.6667, 0.3521], ["N", 0.8333, 1.0, 0.3521], ["N", 0.6667, 0.1667, 0.3521], ["N", 0.8333, 0.5, 0.3521], ["N", 0.0, 0.8333, 0.3521], ["N", 1.0, 0.3333, 0.3521], ["H", 0.3333, 1.0, 0.3311], ["H", 0.1667, 0.1667, 0.3311], ["H", 0.3333, 0.5, 0.3311], ["H", 0.5, 0.8333, 0.3311], ["H", 0.6667, 0.6667, 0.3311], ["H", 0.6667, 0.1667, 0.3311], ["H", 0.8333, 0.5, 0.3311], ["H", 0.0, 0.8333, 0.3311], ["H", 1.0, 0.3333, 0.3311], ["Ga", 0.0025, 0.5026, 0.0006], ["Ga", 0.1657, 0.8323, 0.002], ["Ga", 0.0031, 0.0013, 0.9985], ["Ga", 0.1683, 0.3364, 0.9993], ["Ga", 0.3374, 0.6704, 0.9999], ["Ga", 0.3362, 0.1694, 0.0008], ["Ga", 0.5007, 0.4988, 0.9988], ["Ga", 0.6696, 0.8356, 0.0003], ["Ga", 0.5027, 0.9991, 0.9991], ["Ga", 0.6677, 0.3341, 0.0009], ["Ga", 0.8336, 0.6674, 0.9992], ["Ga", 0.8368, 0.1679, 0.9996], ["N", 0.169, 0.6672, 0.0134], ["N", 0.3361, 0.0007, 0.0127], ["N", 0.1694, 0.1694, 0.0129], ["N", 0.336, 0.5033, 0.0127], ["N", 0.5019, 0.8355, 0.0138], ["N", 0.5022, 0.3336, 0.0136], ["N", 0.6669, 0.6662, 0.0128], ["N", 0.8393, 0.0038, 0.0129], ["N", 0.6681, 0.1666, 0.0127], ["N", 0.8348, 0.5001, 0.0132], ["N", 0.9997, 0.834, 0.0134], ["N", 0.0008, 0.3357, 0.0133], ["Ga", 0.1673, 0.6664, 0.0539], ["Ga", 0.3345, 0.0005, 0.0535], ["Ga", 0.1665, 0.167, 0.0532], ["Ga", 0.3339, 0.5005, 0.0531], ["Ga", 0.5003, 0.8337, 0.0536], ["Ga", 0.5003, 0.3338, 0.0538], ["Ga", 0.6665, 0.6663, 0.0531], ["Ga", 0.8347, 0.0008, 0.0532], ["Ga", 0.6669, 0.1664, 0.0533], ["Ga", 0.8337, 0.5004, 0.0536], ["Ga", 0.9992, 0.8336, 0.0535], ["Ga", 0.0001, 0.3335, 0.0535], ["N", 0.0, 0.5, 0.0669], ["N", 0.1667, 0.8333, 0.0669], ["N", 0.0, 0.0, 0.0669], ["N", 0.1667, 0.3333, 0.0669], ["N", 0.3333, 0.6667, 0.0669], ["N", 0.3333, 0.1667, 0.0669], ["N", 0.5, 0.5, 0.0669], ["N", 0.6667, 0.8333, 0.0669], ["N", 0.5, 0.0, 0.0669], ["N", 0.6667, 0.3333, 0.0669], ["N", 0.8333, 0.6667, 0.0669], ["N", 0.8333, 0.1667, 0.0669], ["Ga", 0.0, 0.5, 0.1074], ["Ga", 0.1667, 0.8333, 0.1074], ["Ga", 0.0, 0.0, 0.1074], ["Ga", 0.1667, 0.3333, 0.1074], ["Ga", 0.3333, 0.6667, 0.1074], ["Ga", 0.3333, 0.1667, 0.1074], ["Ga", 0.5, 0.5, 0.1074], ["Ga", 0.6667, 0.8333, 0.1074], ["Ga", 0.5, 0.0, 0.1074], ["Ga", 0.6667, 0.3333, 0.1074], ["Ga", 0.8333, 0.6667, 0.1074], ["Ga", 0.8333, 0.1667, 0.1074], ["N", 0.1667, 0.6667, 0.1207], ["N", 0.3333, 1.0, 0.1207], ["N", 0.1667, 0.1667, 0.1207], ["N", 0.3333, 0.5, 0.1207], ["N", 0.5, 0.8333, 0.1207], ["N", 0.5, 0.3333, 0.1207], ["N", 0.6667, 0.6667, 0.1207], ["N", 0.8333, 1.0, 0.1207], ["N", 0.6667, 0.1667, 0.1207], ["N", 0.8333, 0.5, 0.1207], ["N", 0.0, 0.8333, 0.1207], ["N", 1.0, 0.3333, 0.1207], ["Ga", 0.1667, 0.6667, 0.1611], ["Ga", 0.3333, 1.0, 0.1611], ["Ga", 0.1667, 0.1667, 0.1611], ["Ga", 0.3333, 0.5, 0.1611], ["Ga", 0.5, 0.8333, 0.1611], ["Ga", 0.5, 0.3333, 0.1611], ["Ga", 0.6667, 0.6667, 0.1611], ["Ga", 0.8333, 1.0, 0.1611], ["Ga", 0.6667, 0.1667, 0.1611], ["Ga", 0.8333, 0.5, 0.1611], ["Ga", 0.0, 0.8333, 0.1611], ["Ga", 1.0, 0.3333, 0.1611], ["N", 0.0, 0.5, 0.1744], ["N", 0.1667, 0.8333, 0.1744], ["N", 0.0, 0.0, 0.1744], ["N", 0.1667, 0.3333, 0.1744], ["N", 0.3333, 0.6667, 0.1744], ["N", 0.3333, 0.1667, 0.1744], ["N", 0.5, 0.5, 0.1744], ["N", 0.6667, 0.8333, 0.1744], ["N", 0.5, 0.0, 0.1744], ["N", 0.6667, 0.3333, 0.1744], ["N", 0.8333, 0.6667, 0.1744], ["N", 0.8333, 0.1667, 0.1744], ["Ga", 0.0, 0.5, 0.2148], ["Ga", 0.1667, 0.8333, 0.2148], ["Ga", 0.0, 0.0, 0.2148], ["Ga", 0.1667, 0.3333, 0.2148], ["Ga", 0.3333, 0.6667, 0.2148], ["Ga", 0.3333, 0.1667, 0.2148], ["Ga", 0.5, 0.5, 0.2148], ["Ga", 0.6667, 0.8333, 0.2148], ["Ga", 0.5, 0.0, 0.2148], ["Ga", 0.6667, 0.3333, 0.2148], ["Ga", 0.8333, 0.6667, 0.2148], ["Ga", 0.8333, 0.1667, 0.2148], ["N", 0.1667, 0.6667, 0.2281], ["N", 0.3333, 1.0, 0.2281], ["N", 0.1667, 0.1667, 0.2281], ["N", 0.3333, 0.5, 0.2281], ["N", 0.5, 0.8333, 0.2281], ["N", 0.5, 0.3333, 0.2281], ["N", 0.6667, 0.6667, 0.2281], ["N", 0.8333, 1.0, 0.2281], ["N", 0.6667, 0.1667, 0.2281], ["N", 0.8333, 0.5, 0.2281], ["N", 0.0, 0.8333, 0.2281], ["N", 1.0, 0.3333, 0.2281], ["H", 0.3333, 1.0, 0.2492], ["H", 0.1667, 0.1667, 0.2492], ["H", 0.3333, 0.5, 0.2492], ["H", 0.5, 0.8333, 0.2492], ["H", 0.6667, 0.6667, 0.2492], ["H", 0.6667, 0.1667, 0.2492], ["H", 0.8333, 0.5, 0.2492], ["H", 0.0, 0.8333, 0.2492], ["H", 1.0, 0.3333, 0.2492], ["O", 0.3188, 0.1934, 0.617], ["O", 0.2568, 0.2527, 0.8165], ["O", 0.6193, 0.2834, 0.618], ["Sn", 0.9292, 0.7101, 0.6938], ["O", 0.7806, 0.5129, 0.7767], ["O", 0.2883, 0.4874, 0.7069], ["O", 0.9525, 0.9977, 0.8153], ["O", 0.5368, 0.5962, 0.7295], ["Sn", 0.6693, 0.0347, 0.87], ["O", 0.7913, 0.2987, 0.6672], ["O", 0.9203, 0.4652, 0.8264], ["O", 0.5459, 0.4885, 0.8526], ["Sn", 0.9472, 0.625, 0.8007], ["O", 0.9942, 0.6499, 0.9132], ["Ta", 0.6466, 0.3321, 0.7709], ["O", 0.7052, 0.7875, 0.8263], ["O", 0.6226, 0.9804, 0.6651], ["O", 0.8382, 0.6569, 0.962], ["O", 0.4869, 0.3359, 0.7609], ["O", 0.0635, 0.2493, 0.9084], ["O", 0.7775, 0.2375, 0.862], ["O", 0.4877, 0.671, 0.8707], ["O", 0.53, 0.5032, 0.6175], ["O", 0.2891, 0.8732, 0.7669], ["O", 0.1391, 0.6331, 0.8619], ["Sn", 0.292, 0.6116, 0.8845], ["O", 0.1297, 0.6145, 0.7347], ["Sn", 0.9844, 0.6918, 0.8735], ["O", 0.4858, 0.4725, 0.9618], ["O", 0.1504, 0.0718, 0.7678], ["O", 0.1585, 0.3461, 0.9622], ["Sn", 0.8114, 0.2502, 0.8218], ["O", 0.6657, 0.3341, 0.9612], ["O", 0.2453, 0.1444, 0.91], ["O", 0.5163, 0.1938, 0.9162], ["O", 0.5344, 0.6644, 0.6653], ["O", 0.6278, 0.9733, 0.7688], ["O", 0.9033, 0.1086, 0.7719], ["Sn", 0.2296, 0.639, 0.6988], ["Sn", 0.5353, 0.8341, 0.9382], ["O", 0.1307, 0.3122, 0.6198], ["Sn", 0.583, 0.8068, 0.7414], ["O", 0.3409, 0.1621, 0.9617], ["O", 0.842, 0.1969, 0.9612], ["Sn", 0.1727, 0.0017, 0.9421], ["O", 0.2113, 0.4238, 0.8641], ["O", 0.8225, 0.1951, 0.6193], ["O", 0.1992, 0.0515, 0.6679], ["Ta", 0.6013, 0.5889, 0.8925], ["O", 0.372, 0.7758, 0.9102], ["Sn", 0.4156, 0.474, 0.7634], ["O", 0.1599, 0.5289, 0.9169], ["O", 0.8177, 0.5274, 0.7113], ["Sn", 0.4641, 0.3318, 0.9355], ["O", 0.9945, 0.0018, 0.6181], ["Sn", 0.1919, 0.7075, 0.9367], ["O", 0.4979, 0.4956, 0.8013], ["O", 0.584, 0.275, 0.8089], ["Ta", 0.1914, 0.2526, 0.8846], ["Sn", 0.1672, 0.6961, 0.6383], ["O", 0.0217, 0.7825, 0.7754], ["O", 0.1247, 0.6062, 0.7928], ["Sn", 0.6409, 0.1389, 0.6433], ["O", 0.632, 0.4832, 0.6662], ["Sn", 0.831, 0.5121, 0.9389], ["O", 0.3046, 0.0255, 0.7229], ["Sn", 0.14, 0.1477, 0.6402], ["O", 0.3281, 0.7568, 0.6664], ["Sn", 0.6789, 0.35, 0.6949], ["O", 0.1639, 0.8331, 0.9632], ["O", 0.8415, 0.3474, 0.9205], ["Sn", 0.9802, 0.3318, 0.6441], ["Sn", 0.4889, 0.3303, 0.6389], ["O", 0.0832, 0.6902, 0.6769], ["Sn", 0.4712, 0.5008, 0.6917], ["O", 0.6495, 0.0176, 0.9124], ["O", 0.4147, 0.6633, 0.7709], ["O", 0.3908, 0.7644, 0.726], ["O", 0.5252, 0.0051, 0.9602], ["O", 0.3465, 0.7116, 0.9619], ["O", 0.6496, 0.8015, 0.6185], ["Sn", 0.0173, 0.3482, 0.9388], ["O", 0.5092, 0.98, 0.6176], ["O", 0.3331, 0.6273, 0.8245], ["Ta", 0.9169, 0.9169, 0.8527], ["O", 0.7915, 0.6955, 0.8777], ["O", 0.2102, 0.3658, 0.7656], ["Sn", 0.512, 0.6302, 0.8307], ["O", 0.51, 0.1934, 0.6692], ["O", 0.6786, 0.8586, 0.9637], ["O", 0.0559, 0.8953, 0.8731], ["O", 0.4914, 0.3373, 0.7084], ["O", 0.0138, 0.5218, 0.9608], ["O", 0.0198, 0.0027, 0.9606], ["Ta", 0.3199, 0.1534, 0.6968], ["Sn", 0.5037, 0.8128, 0.643], ["Ta", 0.1482, 0.9228, 0.7518], ["O", 0.0623, 0.1126, 0.8621], ["O", 0.7924, 0.9494, 0.8726], ["O", 0.3311, 0.683, 0.618], ["O", 0.6594, 0.4812, 0.9153], ["Sn", 0.6996, 0.671, 0.6412], ["O", 0.8332, 0.6534, 0.6178], ["Sn", 0.4462, 0.3146, 0.8285], ["O", 0.941, 0.7248, 0.8339], ["Ta", 0.7795, 0.1393, 0.7455], ["O", 0.4721, 0.992, 0.8652], ["O", 0.7153, 0.7888, 0.7666], ["Ta", 0.2625, 0.6966, 0.7632], ["Sn", 0.7584, 0.9329, 0.7955], ["O", 0.0248, 0.5077, 0.6209], ["O", 0.3424, 0.3291, 0.6656], ["O", 0.6765, 0.2499, 0.7338], ["O", 0.4014, 0.4125, 0.9024], ["Sn", 0.103, 0.3042, 0.7021], ["O", 0.7156, 0.9893, 0.721], ["O", 0.1679, 0.8423, 0.6174], ["Sn", 0.3733, 0.0631, 0.8884], ["O", 0.9434, 0.2612, 0.7256], ["O", 0.0205, 0.2995, 0.8155], ["O", 0.0193, 0.1931, 0.667], ["Sn", 0.0987, 0.1938, 0.791], ["O", 0.7095, 0.0395, 0.8246], ["O", 0.2386, 0.9085, 0.914], ["Sn", 0.6709, 0.1734, 0.9385], ["O", 0.7687, 0.2496, 0.7808], ["O", 0.2008, 0.2045, 0.7139], ["O", 0.0249, 0.8537, 0.7216], ["O", 0.0913, 0.4545, 0.6767], ["O", 0.5915, 0.7054, 0.9175], ["O", 0.8308, 0.7774, 0.6718], ["Sn", 0.1307, 0.4984, 0.8298], ["O", 0.3601, 0.1962, 0.8623]]}, "definitions": "The barrier for holes is the channel's valence edge less the insulator's, and that for electrons is the insulator's conduction edge less the channel's. By our own rule, the glass's valence edge passes over one filled level for every 20 anions, which in oxides usually puts it 0.2 to 0.7 eV under the highest, and with nitrogen can put it further. Its conduction edge passes over up to as many empty levels that are spread over fewer than ten atoms.", "run_times": ["r²SCAN and HSE06 on the channel's crystal (4 atoms): 11 s on 16 vCPUs (Intel Xeon).", "melt, quench and vibrations of the glass with PET-MAD, 6 runs (93 atoms): 1,549 to 2,548 s each on 4 vCPUs (AMD EPYC).", "r²SCAN relaxation of the glass in the DFT code, 6 runs (93 atoms): 180 to 453 s each on 16 vCPUs (AMD EPYC, Intel Xeon).", "levels of the glass in the DFT code, once with HSE06 and twice with dielectric-dependent PBE0, 6 runs (93 atoms): 226 to 415 s each on 16 vCPUs (AMD EPYC, Intel Xeon).", "melt and quench of the insulator on the channel with PET-MAD, 10 runs (301 atoms): 1,029 to 1,994 s each on 16 vCPUs (AMD EPYC, Intel Xeon).", "r²SCAN relaxation of the stack in the DFT code, 10 runs (391 atoms): 469 to 1,526 s each on 16 vCPUs (AMD EPYC, Intel Xeon)."]}